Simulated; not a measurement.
{"material": "amorphous SiO₂/largely crystalline HfO₂ with an oxide layer of 75% P and 25% Pr", "family": "dipole layers between amorphous silica and largely crystalline hafnia", "design": {"dopant": "P", "codopant": "Pr", "share": 25}, "added_cations_1e14_per_cm2": {"P": 5.44, "Pr": 1.81}, "method": "Learned potentials made this structure. NEP89 quenched the two films, and PET-MAD relaxed them, and then, with every mass set to 25 u, melted the middle of the stack at 5000 K, held it at 3200 K for 4.5 ps, cooled it to 1400 K in 9 ps and then to 100 K, and relaxed it. r²SCAN in our DFT code at 500 eV (PAW, Γ point, dipole correction) then relaxed it for up to 12 steps, towards 0.12 eV/Å. Atoms tagged 0 stayed where the potentials put them, and those tagged 2 moved as one body. The undoped stacks' and crystalline oxides' values were calculated beforehand in our DFT code, with the same PAW files. A threshold shift is the vacuum step of a blank, which is the same stack with a layer of HfO₂, less this stack's. The learned potential is poor for open 4f shells, so it melted La in place of Pr, and only the DFT relaxation tells the two apart. There Pr is trivalent, with its 4f electrons held in the core, so their levels are left out of the gap. In trials with P alone, no chain of bonds joined the silica to the hafnia in 3 of 16 cells. The shift of such a cell is that of two separate faces with the oxide between them, and not of a bonded gate stack.", "check_against_measurements": "This method missed its check: for six elements, differences between mean shifts were 0.32 V off, where 0.25 was allowed and predicting no change gives 0.44. That supports a large change's direction, and not its size. The other quantities are unchecked. No measured shift was compared for P. No measured shift was compared for Pr.", "limits": "There is no silicon channel, gate metal or fixed charge, and the layer was put at the interface by hand. The potentials have no explicit long-range electrostatics. PET-MAD's energies favour large dipoles more than r²SCAN's do, so it probably exaggerates differences between layers. The slab's free faces can set its gap. The melt's height is fixed by an assumed volume for each oxide, which the added thickness mostly repeats.", "note": "This is one small glass. Its step scatters from glass to glass by 0.6 to 1.2 V, depending on the layer, so only the mean of many is a prediction. A state's shares are as our DFT code divides it among the atoms, and another division would give other shares.", "caution": "Some of these results are doubtful; see the notes after them.", "zero_of_the_shifts": "The blank only adds HfO₂ to HfO₂, which should shift nothing, yet its vacuum step lies 0.26 ± 0.05 V from that of the stack with no layer, for an unknown cause. So the zero of these shifts is unsure by about that much, and those from the blank were mostly more negative than the measured ones.", "threshold_shift_of_all_cells_V": {"mean": -0.481, "standard_error": 0.098, "cells": 127, "mean_from_the_stack_with_no_layer": -0.208}, "r2SCAN": {"vacuum_step_hafnia_less_silica_eV": 2.17, "slab_gap_eV": 2.075, "highest_filled_state_shares": {"O": 0.95, "Si": 0.0, "Hf": 0.05, "Pr": 0.0, "P": 0.0}, "lowest_empty_state_shares": {"O": 0.74, "Si": 0.26, "Hf": 0.0, "Pr": 0.0, "P": 0.0}, "threshold_shift_V": -3.12, "largest_force_left_eV_per_angstrom": 0.804, "dopants": {"P": {"effective_coordination_number": 3.85, "oxygen_bond_angstrom": 1.538, "share_of_its_oxygens_on_Si": 0.14, "share_of_its_oxygens_on_Hf": 0.59}, "Pr": {"effective_coordination_number": 4.75, "oxygen_bond_angstrom": 2.365, "share_of_its_oxygens_on_Si": 0.0, "share_of_its_oxygens_on_Hf": 0.6}}, "Si_O_Si_bridges": 46, "oxygens_on_one_Si": 4, "O_O_bonds": 0}, "structure_from_the_learned_potentials": {"cell_angstrom": [10.5, 10.5, 30.0], "elements": "O O O O Si O O Si O O O Si O O Si O O Si O O O O O O O O O O Si O Si O Si O O Si O Si O O O O Si O Si O O Si O O Si Si Si O O Si O O O O O Si Si O Si Si O Si Si Si O O O O O O O O O O Hf Hf Hf Hf Hf O Hf O O Hf Hf O O O O O O O O Hf O O O Hf Hf O Hf O O Hf Hf O Hf O O Hf O O O O O O Hf O O Hf Hf Hf O O Hf Hf Hf O Hf O O O O O O O O O O O Pr O O O P O O O P P O O P P O O O O O O Pr O P O", "tags": "01000010101100001000110010110110011101110110101010101000111111100011011021212121222121112212122222112212122111122221211112211211211122221111122111111111111111111111111111", "positions_angstrom": [[1.927, 1.31, 7.556], [6.938, 8.821, 11.539], [3.949, 4.829, 5.785], [0.362, 1.265, 5.435], [1.901, 1.433, 5.923], [4.692, 8.739, 5.3], [7.829, 2.707, 16.154], [2.369, 4.428, 5.915], [0.61, 1.455, 12.135], [0.579, 6.617, 7.358], [0.555, 6.57, 11.417], [5.993, 5.235, 11.749], [9.398, 4.539, 7.136], [5.057, 4.369, 7.985], [8.849, 8.543, 5.98], [2.846, 0.21, 5.408], [1.273, 8.84, 15.131], [0.757, 1.27, 8.672], [10.086, 7.746, 5.259], [2.122, 8.178, 5.78], [8.86, 0.166, 11.997], [5.365, 6.74, 11.876], [7.41, 8.107, 5.347], [7.438, 3.297, 8.361], [5.202, 2.614, 9.672], [5.612, 6.641, 6.594], [5.131, 8.041, 9.607], [2.521, 8.35, 11.024], [5.364, 5.053, 6.554], [3.795, 8.661, 14.996], [4.171, 2.82, 12.579], [6.166, 9.104, 7.419], [8.04, 3.655, 6.884], [2.734, 3.02, 11.857], [0.053, 4.928, 9.455], [9.25, 8.137, 9.099], [9.86, 1.13, 7.868], [10.388, 0.16, 11.485], [4.948, 1.54, 11.925], [1.327, 2.434, 9.703], [2.357, 2.89, 5.361], [8.494, 9.431, 9.667], [5.492, 8.205, 11.177], [6.804, 4.389, 6.073], [1.833, 1.908, 11.152], [1.598, 4.3, 7.37], [2.732, 0.519, 10.999], [5.981, 8.136, 6.111], [7.015, 0.897, 10.536], [1.528, 5.65, 5.16], [5.458, 1.228, 10.41], [9.491, 1.085, 6.28], [6.082, 3.8, 9.076], [8.904, 10.156, 5.829], [3.611, 9.394, 7.606], [0.962, 7.053, 5.841], [4.91, 4.234, 12.323], [0.344, 8.206, 9.429], [8.797, 6.788, 9.952], [0.315, 0.236, 9.9], [6.474, 4.852, 10.272], [7.793, 10.064, 10.957], [3.044, 9.67, 11.826], [8.875, 8.168, 7.554], [4.966, 9.235, 8.498], [0.256, 5.11, 7.874], [4.582, 9.242, 12.026], [9.88, 5.763, 10.647], [3.306, 9.262, 6.007], [0.942, 8.052, 10.928], [4.912, 0.047, 9.456], [8.444, 2.309, 6.06], [2.538, 6.624, 24.778], [2.506, 10.48, 21.168], [2.534, 1.375, 24.781], [6.195, 5.942, 16.781], [6.036, 9.064, 24.837], [8.234, 6.316, 18.908], [4.283, 1.414, 22.827], [2.778, 7.652, 20.053], [9.537, 5.253, 23.307], [4.286, 2.668, 24.411], [0.787, 7.916, 24.408], [6.455, 2.515, 18.138], [7.785, 7.917, 24.408], [9.728, 8.163, 16.484], [0.989, 6.598, 20.622], [7.012, 8.583, 17.876], [7.785, 1.417, 22.826], [0.786, 2.666, 24.409], [7.986, 6.98, 17.037], [2.537, 9.065, 24.84], [9.79, 0.174, 20.983], [0.788, 4.138, 23.02], [0.782, 1.416, 22.825], [2.537, 3.816, 24.838], [9.535, 6.621, 24.779], [7.784, 6.667, 22.824], [3.892, 5.8, 16.09], [0.795, 1.806, 17.308], [6.034, 6.624, 24.778], [9.536, 3.812, 24.832], [2.505, 2.613, 17.052], [2.539, 0.003, 23.312], [9.464, 4.387, 19.55], [6.036, 1.375, 24.781], [6.036, 5.253, 23.308], [6.084, 5.441, 21.156], [9.457, 5.88, 21.146], [4.091, 1.389, 20.727], [0.708, 1.883, 20.667], [7.786, 9.39, 23.021], [6.036, 0.004, 23.311], [9.537, 9.061, 24.832], [6.037, 3.815, 24.835], [7.558, 6.801, 20.73], [4.284, 6.665, 22.822], [0.546, 5.572, 19.09], [1.344, 0.705, 18.926], [0.002, 2.809, 18.747], [5.739, 7.803, 20.312], [4.286, 4.138, 23.021], [4.286, 7.915, 24.409], [4.214, 10.218, 19.117], [8.796, 5.091, 16.308], [7.787, 2.668, 24.409], [4.03, 2.05, 16.002], [6.158, 9.656, 19.522], [4.286, 9.388, 23.022], [2.574, 5.435, 21.207], [4.3, 6.304, 20.574], [2.351, 9.515, 19.407], [9.538, 0.003, 23.309], [0.79, 9.389, 23.022], [2.537, 5.253, 23.308], [7.786, 4.14, 23.02], [5.837, 0.174, 21.188], [2.509, 2.592, 20.805], [5.057, 3.742, 16.942], [7.177, 8.05, 15.376], [9.864, 3.252, 21.101], [9.537, 1.371, 24.781], [0.785, 6.664, 22.824], [0.274, 8.565, 20.134], [9.422, 9.972, 18.551], [4.474, 5.581, 18.613], [7.763, 10.292, 16.532], [10.28, 3.042, 15.914], [2.743, 0.359, 15.633], [7.128, 5.311, 12.936], [2.636, 9.583, 14.828], [1.467, 8.852, 17.572], [7.734, 3.716, 18.866], [8.78, 3.874, 14.087], [8.696, 5.172, 13.205], [8.916, 3.687, 15.744], [9.276, 6.39, 13.74], [7.131, 0.69, 18.595], [0.431, 9.088, 16.507], [9.538, 9.527, 19.969], [5.071, 2.517, 19.483], [2.484, 9.969, 13.326], [5.655, 1.144, 16.522], [10.461, 0.056, 16.31], [0.344, 9.172, 11.934], [4.044, 2.6, 14.135], [5.419, 7.065, 14.699], [9.206, 4.75, 11.759], [4.821, 5.278, 17.164], [8.222, 8.807, 20.412]]}, "structure_after_r2SCAN": {"cell_angstrom": [10.5, 10.5, 30.0], "elements": "O O O O Si O O Si O O O Si O O Si O O Si O O O O O O O O O O Si O Si O Si O O Si O Si O O O O Si O Si O O Si O O Si Si Si O O Si O O O O O Si Si O Si Si O Si Si Si O O O O O O O O O O Hf Hf Hf Hf Hf O Hf O O Hf Hf O O O O O O O O Hf O O O Hf Hf O Hf O O Hf Hf O Hf O O Hf O O O O O O Hf O O Hf Hf Hf O O Hf Hf Hf O Hf O O O O O O O O O O O Pr O O O P O O O P P O O P P O O O O O O Pr O P O", "tags": "01000010101100001000110010110110011101110110101010101000111111100011011021212121222121112212122222112212122111122221211112211211211122221111122111111111111111111111111111", "positions_angstrom": [[1.927, 1.31, 7.556], [7.007, 8.849, 11.517], [3.949, 4.829, 5.785], [0.362, 1.265, 5.435], [1.901, 1.433, 5.923], [4.692, 8.739, 5.3], [7.985, 3.207, 16.242], [2.369, 4.428, 5.915], [0.61, 1.426, 12.13], [0.579, 6.617, 7.358], [0.514, 6.586, 11.453], [5.943, 5.176, 11.708], [9.398, 4.539, 7.136], [5.057, 4.369, 7.985], [8.849, 8.543, 5.98], [2.846, 0.21, 5.408], [1.782, 9.043, 15.371], [0.757, 1.27, 8.672], [10.086, 7.746, 5.259], [2.122, 8.178, 5.78], [8.871, 0.226, 11.921], [5.614, 6.753, 11.918], [7.41, 8.107, 5.347], [7.438, 3.297, 8.361], [5.2, 2.602, 9.627], [5.612, 6.641, 6.594], [5.18, 8.026, 9.59], [2.521, 8.346, 11.062], [5.364, 5.053, 6.554], [4.129, 8.565, 14.62], [4.182, 2.907, 12.582], [6.166, 9.104, 7.419], [8.04, 3.655, 6.884], [2.668, 2.937, 12.016], [0.034, 4.955, 9.456], [9.254, 8.157, 9.105], [9.86, 1.13, 7.868], [10.4, 0.156, 11.467], [4.935, 1.6, 11.912], [1.334, 2.42, 9.719], [2.357, 2.89, 5.361], [8.496, 9.471, 9.612], [5.579, 8.191, 11.164], [6.804, 4.389, 6.073], [1.845, 1.877, 11.179], [1.598, 4.3, 7.37], [2.737, 0.499, 10.953], [5.981, 8.136, 6.111], [6.992, 0.915, 10.498], [1.528, 5.65, 5.16], [5.433, 1.239, 10.408], [9.491, 1.085, 6.28], [6.08, 3.799, 9.078], [8.904, 10.156, 5.829], [3.611, 9.394, 7.606], [0.962, 7.053, 5.841], [4.655, 4.333, 11.988], [0.349, 8.199, 9.447], [8.781, 6.81, 9.93], [0.327, 0.215, 9.874], [6.492, 4.877, 10.221], [7.804, 10.107, 10.911], [3.094, 9.679, 11.826], [8.875, 8.168, 7.554], [4.966, 9.235, 8.498], [0.256, 5.11, 7.874], [4.645, 9.274, 11.898], [9.852, 5.791, 10.655], [3.306, 9.262, 6.007], [0.946, 8.058, 10.96], [4.915, 0.056, 9.425], [8.444, 2.309, 6.06], [2.945, 7.051, 24.987], [2.922, 10.93, 21.37], [2.941, 1.802, 24.99], [6.679, 6.219, 16.94], [6.443, 9.492, 25.046], [8.601, 6.617, 19.135], [4.69, 1.842, 23.036], [3.194, 8.068, 20.244], [9.943, 5.68, 23.516], [4.693, 3.095, 24.62], [1.194, 8.344, 24.618], [6.833, 2.899, 18.294], [8.192, 8.344, 24.617], [10.222, 8.479, 16.754], [1.393, 7.024, 20.832], [7.477, 8.918, 18.165], [8.192, 1.844, 23.035], [1.193, 3.094, 24.618], [8.412, 7.34, 17.32], [2.944, 9.492, 25.049], [10.2, 0.601, 21.177], [1.194, 4.566, 23.23], [1.189, 1.843, 23.034], [2.943, 4.243, 25.047], [9.942, 7.048, 24.988], [8.19, 7.094, 23.033], [4.396, 6.236, 16.199], [1.113, 2.134, 17.551], [6.441, 7.051, 24.988], [9.943, 4.24, 25.041], [2.855, 2.652, 17.0], [2.945, 0.43, 23.521], [9.885, 4.778, 19.764], [6.443, 1.802, 24.99], [6.443, 5.68, 23.517], [6.5, 5.858, 21.344], [9.86, 6.293, 21.351], [4.531, 1.847, 20.946], [1.148, 2.319, 20.884], [8.192, 9.817, 23.23], [6.443, 0.431, 23.52], [9.944, 9.488, 25.041], [6.444, 4.242, 25.044], [7.966, 7.217, 20.969], [4.691, 7.092, 23.031], [0.932, 6.012, 19.296], [1.733, 1.092, 19.13], [0.57, 3.293, 18.979], [6.137, 8.216, 20.534], [4.693, 4.565, 23.23], [4.692, 8.342, 24.618], [4.636, 10.667, 19.324], [9.206, 5.511, 16.332], [8.193, 3.095, 24.618], [4.469, 2.266, 16.024], [6.553, 10.062, 19.772], [4.693, 9.815, 23.231], [2.981, 5.866, 21.401], [4.707, 6.705, 20.771], [2.8, 9.936, 19.652], [9.944, 0.43, 23.518], [1.197, 9.816, 23.231], [2.943, 5.68, 23.517], [8.192, 4.567, 23.229], [6.258, 0.6, 21.396], [2.944, 3.032, 20.986], [5.356, 4.076, 17.065], [7.586, 8.515, 15.672], [10.255, 3.654, 21.307], [9.943, 1.798, 24.99], [1.192, 7.091, 23.033], [0.679, 8.997, 20.302], [9.832, 10.448, 18.738], [4.905, 5.979, 18.742], [8.196, 10.603, 16.816], [10.479, 3.295, 16.1], [3.591, 0.376, 15.446], [6.977, 4.728, 12.884], [3.117, 9.63, 14.783], [1.963, 9.262, 17.788], [8.284, 3.977, 18.888], [9.055, 4.15, 14.171], [8.472, 5.159, 13.176], [9.182, 4.059, 15.9], [8.428, 6.595, 13.554], [7.484, 1.074, 18.772], [0.925, 9.413, 16.719], [9.955, 9.968, 20.16], [5.538, 2.986, 19.717], [2.612, 10.032, 13.33], [6.083, 1.461, 16.66], [10.933, 0.358, 16.443], [0.322, 9.172, 11.944], [4.386, 2.881, 14.137], [6.069, 7.286, 14.826], [9.173, 4.82, 11.778], [5.243, 5.633, 17.302], [8.652, 9.225, 20.592]]}, "notes_on_the_results": {"known_limit": "Where our DFT code holds a lanthanide's 4f shell in the core, it uses pslibrary's PAW files with an added f projector. That projector was set by agreement with VASP, so a repeat in VASP isn't wholly independent. "}, "run_times": ["melt and quench of 2 cells with the learned potential PET-MAD, 64 runs (170 atoms): 2,153 to 7,219 s each on 4 vCPUs (AMD EPYC, Intel Xeon).", "r²SCAN relaxation in our DFT code, 128 runs (170 atoms): 154 to 1,458 s each on 16 vCPUs (AMD EPYC, Intel Xeon).", "HSE06 single point in our DFT code, 4 runs (170 atoms): 589 to 889 s each on 16 vCPUs (AMD EPYC, Intel Xeon)."]}